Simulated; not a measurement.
{"material": "amorphous Ge₃₄Sb₃₀Te₃₆", "family": "selector and phase-change alloys", "design": {"base": "Ge", "second": "Te", "second_percent": 36, "third": "Sb", "third_percent": 30, "fourth": null, "fourth_percent": 0}, "nominal_atomic_percent": {"Ge": 34.0, "Sb": 30.0, "Te": 36.0}, "method": "One cell of this glass, which learned potentials quenched from the melt and DFT then relaxed. One cell's values scatter about the glass's. The melts were cooled under a load, which was chosen to bring six trial glasses near their measured densities. So fast a quench leaves more disorder than a real glass has, and the composition may really crystallise or unmix. VASP then calculated the cells in r²SCAN+rVV10 at one k-point, without spin. A cell counts as relaxed if no force is over 0.15 eV/Å. A learned potential proposes how the ions follow a strain or a field, and directions in which it slides are pinned. That can leave one cell's modulus a fifth too high. The moduli are Voigt's averages, an upper bound. Neighbours are counted within 0.4 Å of the sum of their covalent radii but not across four-membered rings, and their means are over the atoms. The mean bond length averages each kind of bond's median. The formation energy is from the elements' crystals and molecules, whose runs had their own cutoff and k-meshes, with no correction. The electrons' responses are plain r²SCAN's. The spectrum is of independent electrons on a finer mesh, with the empty bands raised by HSE06's shift. Tauc's line is fitted where α is 100,000 to 400,000 per cm. The index is at 1550 nm, from that spectrum alone. The index leaves out the defects' absorption, below the Tauc gap or under 0.25 eV in r²SCAN. A nearly gapless cell's index can be a fifth from the others'.", "check_against_measurements": {"summary": "Against measurements on chalcogenide films and glasses, this method's mean error, and its root-mean-square error in a change, were: density 3% low and 4% (32 cases, and 1 with no value); Young's modulus 14% low and 20% (32 cases); index 7% high and 11% (18 cases); dielectric constant κ 4% high and 24% (8 cases, and 2 with no value); Tauc gap 22% low and 29% (27 cases). Over amorphous materials of all sorts, they were 1% high and 2% for 50 bond lengths, and 1% high and 13% for 53 coordination numbers. Between like materials the Tauc gap did no better than predicting no change. There were too few cases to judge dielectric constant κ. No formation energy or thermal conductivity was compared.", "properties": {"density": {"bar": "met", "least_change_taken_as_resolved": "10%"}, "Young's modulus": {"bar": "missed, with an error in a change of 20%, against a bar of 13% and 44% for predicting no change", "least_change_taken_as_resolved": "22%"}, "refractive index": {"bar": "missed, with an error in a change of 11%, against a bar of 3.5% and 22% for predicting no change", "least_change_taken_as_resolved": "13%"}, "mean bond length": {"bar": "missed, with an error in a change of 2.7% among films, against a bar of 2% and 22% for predicting no change", "least_change_taken_as_resolved": "4%"}, "mean coordination number": {"bar": "missed, with an error in a change of 13% (15% among films), against a bar of 10% and 69% for predicting no change", "least_change_taken_as_resolved": "17%"}}, "failed": {"Tauc gap, between like materials": "an error in a change of 29%, against a bar of 9% and 24% for predicting no change"}}, "atoms_in_the_cell": {"Ge": 34, "Sb": 30, "Te": 36}, "density_g_per_cm3": 5.648, "youngs_modulus_gpa": 30.519, "mean_coordination": 3.02, "mean_bond_length_angstrom": 2.702, "formation_energy_ev_per_atom": 0.087, "bulk_modulus_gpa": 23.659, "shear_modulus_gpa": 11.875, "failures": [], "structure_from_the_learned_potential": {"cubic_cell_side_angstrom": 14.584, "positions_angstrom": {"Ge": [[13.794, 9.985, 13.586], [0.841, 4.549, 3.615], [14.533, 3.511, 6.949], [2.665, 4.782, 1.925], [13.251, 12.374, 13.739], [6.097, 1.86, 8.658], [10.543, 0.535, 13.044], [8.127, 13.521, 6.939], [11.552, 9.222, 13.046], [9.297, 11.619, 0.43], [3.804, 7.088, 1.684], [0.124, 10.854, 9.492], [1.633, 4.907, 10.398], [8.29, 2.015, 4.73], [6.343, 4.592, 2.008], [1.052, 11.138, 5.725], [4.796, 13.706, 11.794], [7.738, 0.039, 9.193], [7.334, 4.036, 8.457], [0.356, 9.095, 1.012], [6.472, 13.578, 5.014], [3.072, 2.95, 10.51], [7.797, 6.237, 13.29], [2.743, 10.683, 3.997], [9.882, 5.895, 1.918], [10.27, 9.379, 0.562], [1.462, 12.526, 10.73], [5.01, 11.503, 4.973], [13.35, 7.778, 2.42], [8.607, 7.582, 0.641], [9.22, 4.573, 9.987], [3.061, 14.283, 10.167], [2.904, 8.701, 10.381], [10.779, 12.614, 13.301]], "Sb": [[1.346, 5.636, 7.847], [4.973, 1.221, 13.399], [5.627, 6.157, 8.596], [6.368, 8.748, 1.759], [13.854, 13.817, 11.56], [7.068, 10.035, 8.686], [3.462, 8.739, 7.751], [3.015, 11.992, 12.876], [0.52, 9.173, 7.423], [9.767, 12.959, 2.657], [13.769, 14.129, 7.099], [6.799, 11.035, 14.376], [11.517, 3.361, 9.336], [0.096, 6.988, 4.658], [11.812, 3.419, 6.299], [12.379, 12.163, 9.666], [14.147, 13.01, 1.666], [3.296, 1.599, 8.267], [14.159, 2.176, 0.279], [12.383, 5.777, 0.847], [7.257, 12.896, 11.25], [4.682, 11.32, 7.668], [7.32, 14.443, 2.593], [1.495, 2.401, 5.098], [9.634, 7.077, 4.275], [10.376, 10.852, 11.319], [13.981, 5.55, 11.79], [11.243, 9.306, 3.069], [1.887, 11.228, 1.506], [9.769, 7.203, 9.898]], "Te": [[8.82, 3.919, 12.504], [4.392, 2.917, 2.584], [7.564, 7.697, 7.148], [13.726, 0.895, 4.585], [3.901, 4.755, 6.74], [5.426, 5.486, 14.281], [7.289, 7.783, 11.262], [4.644, 10.031, 11.739], [1.483, 4.144, 14.246], [3.561, 6.37, 11.298], [11.131, 0.477, 1.326], [1.891, 13.298, 6.866], [0.078, 1.739, 8.868], [1.527, 0.392, 1.368], [13.126, 3.655, 2.64], [9.229, 11.224, 7.374], [6.431, 6.393, 3.83], [2.124, 7.747, 14.298], [2.143, 1.223, 12.244], [8.723, 3.544, 1.686], [10.091, 0.298, 5.928], [7.894, 0.111, 13.382], [12.246, 9.691, 6.509], [5.564, 3.143, 11.336], [8.641, 4.287, 6.2], [13.187, 11.774, 4.953], [5.32, 12.827, 1.323], [10.194, 0.641, 9.907], [12.913, 6.07, 9.205], [0.355, 8.975, 11.336], [5.847, 1.444, 5.825], [11.032, 6.76, 12.476], [2.987, 8.098, 4.237], [12.012, 6.239, 5.825], [7.189, 10.233, 4.096], [12.758, 3.079, 12.175]]}}, "structure_relaxed_by_dft": {"cubic_cell_side_angstrom": 14.659, "positions_angstrom": {"Ge": [[13.862, 10.044, 13.76], [0.802, 4.503, 3.545], [0.144, 3.368, 7.051], [2.681, 4.847, 1.911], [13.336, 12.433, 13.936], [6.119, 1.934, 8.659], [10.66, 0.614, 13.313], [8.167, 13.587, 7.087], [11.624, 9.313, 13.099], [9.413, 11.702, 0.509], [3.968, 7.173, 1.836], [0.121, 10.94, 9.681], [1.639, 4.996, 10.303], [8.443, 1.919, 4.78], [6.363, 4.571, 1.891], [1.038, 11.041, 5.875], [4.84, 13.869, 11.908], [7.735, 0.132, 9.302], [7.326, 4.125, 8.411], [0.338, 9.079, 1.082], [6.503, 13.654, 5.146], [3.095, 3.022, 10.5], [7.73, 6.381, 13.31], [2.726, 10.676, 4.1], [9.915, 5.876, 1.835], [10.319, 9.426, 0.532], [1.524, 12.624, 10.876], [5.087, 11.519, 4.943], [13.403, 7.708, 2.435], [8.666, 7.618, 0.581], [9.12, 4.688, 10.056], [3.122, 14.405, 10.246], [3.007, 8.89, 10.607], [10.88, 12.755, 13.477]], "Sb": [[1.402, 5.631, 7.705], [5.045, 1.355, 13.476], [5.583, 6.2, 8.496], [6.462, 8.867, 1.665], [13.989, 13.911, 11.798], [7.19, 9.99, 8.581], [3.481, 8.917, 7.968], [3.092, 12.136, 13.052], [0.514, 9.157, 7.711], [9.79, 12.979, 2.798], [13.648, 14.093, 7.105], [6.91, 11.14, 14.468], [11.365, 3.367, 9.394], [0.054, 6.875, 4.693], [12.173, 3.112, 6.326], [12.513, 12.349, 9.851], [14.109, 13.052, 1.819], [3.368, 1.583, 8.298], [14.272, 2.197, 0.177], [12.434, 5.793, 0.774], [7.348, 13.083, 11.431], [4.841, 11.412, 7.664], [7.363, 14.509, 2.701], [1.512, 2.313, 5.012], [9.596, 7.014, 4.19], [10.457, 11.058, 11.428], [14.015, 5.769, 11.584], [11.255, 9.214, 3.04], [1.78, 11.24, 1.654], [9.842, 7.291, 9.886]], "Te": [[8.749, 4.051, 12.588], [4.396, 2.867, 2.398], [7.397, 7.72, 6.914], [13.655, 0.985, 4.612], [3.921, 4.785, 6.558], [5.404, 5.606, 14.296], [7.368, 7.986, 11.285], [4.789, 10.133, 12.058], [1.363, 4.334, 14.283], [3.527, 6.474, 11.357], [11.178, 0.475, 1.442], [1.714, 13.324, 6.892], [0.069, 1.484, 8.911], [1.37, 0.443, 1.469], [13.144, 3.604, 2.455], [9.352, 11.315, 7.367], [6.422, 6.312, 3.777], [2.207, 7.826, 14.463], [2.178, 1.321, 12.313], [8.748, 3.499, 1.617], [10.221, 0.217, 6.116], [7.955, 0.211, 13.566], [12.337, 9.386, 6.566], [5.594, 3.238, 11.359], [8.835, 4.175, 6.244], [13.221, 11.476, 4.97], [5.388, 12.934, 1.326], [10.192, 0.756, 10.11], [12.932, 6.256, 8.998], [0.391, 9.052, 11.549], [5.929, 1.509, 5.816], [11.089, 6.857, 12.43], [2.981, 8.1, 4.33], [12.089, 5.885, 5.563], [7.331, 10.286, 4.011], [12.716, 3.258, 11.895]]}}, "run_times": ["melt and quench on a learned NEP in LAMMPS, and an anneal on PET-MAD-S 1.6, 6 runs (100 atoms): 895 to 1,491 s each on 4 vCPUs (AMD EPYC).", "r²SCAN+rVV10 relaxation in VASP, 6 runs (100 atoms): 461 to 1,887 s each on 16 vCPUs (AMD EPYC, Intel Xeon).", "r²SCAN response to a field in VASP, 2 runs (100 atoms): 1,739 to 1,795 s each on 16 vCPUs (AMD EPYC, Intel Xeon).", "r²SCAN+rVV10 force constants in VASP, 2 runs (100 atoms): 313 to 466 s each on 16 vCPUs (AMD EPYC).", "r²SCAN+rVV10 elastic constants in VASP, 6 runs (100 atoms): 513 to 1,128 s each on 16 vCPUs (AMD EPYC, Intel Xeon).", "HSE06 levels in VASP, 4 runs (100 atoms): 131 to 188 s each on 16 vCPUs (AMD EPYC).", "r²SCAN optical spectrum in VASP, 4 runs (100 atoms): 454 to 783 s each on 16 vCPUs (AMD EPYC, Intel Xeon).", "r²SCAN response to a field in VASP, with no result, 2 runs: 91 to 4,175 s each on 16 vCPUs (AMD EPYC).", "r²SCAN response to a field in VASP, with no result as it stopped with an error: 5,153 s on 16 vCPUs (Intel Xeon)."]}